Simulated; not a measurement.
{"formula": "Ba2Pt4Sb3As", "space_group": "P-4m2", "property": "plasma frequency and Fermi velocity", "method": {"name": "r²SCAN", "program": "The DFT code and BoltzTraP2 26.3.1", "known_error": "In our tests on 28 metals, its plasma frequencies missed the measured ones by 13% in the median and were mostly too high, most of all in the magnets Fe and FeSn, at 1.7 and 2.6 times the measured."}, "notes": ["BoltzTraP2 interpolated the bands from 594 irreducible k-points. The sums over the Fermi surface are at 300 K, without spin–orbit coupling. The plasma frequency is Drude's, unscreened. All electrons are taken to have one mean free path λ, which isn't calculated. Correlations that make electrons heavier are left out."], "structure": {"cell": {"a": 4.753, "c": 10.443}, "sites": [["Ba", "2g", 0, 0.5, 0.2526], ["Pt", "1a", 0, 0, 0], ["Pt", "1b", 0.5, 0.5, 0], ["Pt", "2g", 0, 0.5, 0.6112], ["Sb", "1c", 0.5, 0.5, 0.5], ["Sb", "2g", 0, 0.5, 0.8735], ["As", "1d", 0, 0, 0.5]], "relaxed_in": "r²SCAN", "starting_structure": "a calculated one from the Alexandria database"}, "values": {"plasma_frequency_eV": 4.01, "rms_fermi_velocity_1e5_m_per_s": 5.2, "resistivity_times_mean_free_path_1e-16_ohm_m2": 18.6, "lowest_plasma_frequency_eV": 2.06, "highest_plasma_frequency_eV": 4.69, "resistivity_times_mean_free_path_along_best_axis_1e-16_ohm_m2": 13.5, "resistivity_times_mean_free_path_along_worst_axis_1e-16_ohm_m2": 74.9}, "ground_state": {"method": "r²SCAN", "program": "dft", "energy_above_hull_meV_per_atom": 23, "magnetic_order": "none"}, "notes_on_the_results": {"notes": ["The plasma frequency is 4.69 eV in the ab plane and 2.06 along c, with a root mean square of 4.01. On their own k-mesh, these sums have 0.54 states per eV and atom at the Fermi level.", "The resistivity times λ is 13.5 × 10⁻¹⁶ Ω m² in the ab plane and 74.9 along c, with a harmonic mean of 18.6."]}, "run_times": {"this_property": ["r²SCAN single point with band energies (10 atoms, 192 k-points, bands at 40 k-points): 25 s on 4 vCPUs (AMD EPYC).", "r²SCAN single point with band energies, 6 runs (10 atoms, 192 k-points): from 15 s (bands at 105 k-points) to 41 s (bands at 320 k-points) on 16 vCPUs (AMD EPYC), summing to 3.0 min.", "BoltzTraP2, band interpolation and Boltzmann transport, 4 runs (10 atoms, 5 bands): from 4 s (40 irreducible k-points) to 10 s (594 irreducible k-points) on 4 vCPUs (AMD EPYC), summing to 30 s.", "Together these used 52 vCPU-minutes."]}}